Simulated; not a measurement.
{"formula": "La2Mg16In", "space_group": "R3m", "property": "plasma frequency and Fermi velocity", "method": {"name": "r²SCAN", "program": "The DFT code and BoltzTraP2 26.3.1", "known_error": "In our tests on 28 metals, its plasma frequencies missed the measured ones by 13% in the median and were mostly too high, most of all in the magnets Fe and FeSn, at 1.7 and 2.6 times the measured."}, "notes": ["BoltzTraP2 interpolated the bands from 1008 irreducible k-points. The sums over the Fermi surface are at 300 K, without spin–orbit coupling. The plasma frequency is Drude's, unscreened. All electrons are taken to have one mean free path λ, which isn't calculated. Correlations that make electrons heavier are left out."], "values": {"plasma_frequency_eV": 2.82, "rms_fermi_velocity_1e5_m_per_s": 5.07, "resistivity_times_mean_free_path_1e-16_ohm_m2": 33.4, "lowest_plasma_frequency_eV": 2.75, "highest_plasma_frequency_eV": 2.95, "resistivity_times_mean_free_path_along_best_axis_1e-16_ohm_m2": 29.8, "resistivity_times_mean_free_path_along_worst_axis_1e-16_ohm_m2": 35.6}, "structure": {"cell": {"a": 10.306, "c": 15.23}, "sites": [["La", "3a", 0, 0, 0], ["La", "3a", 0, 0, 0.343], ["Mg", "3a", 0, 0, 0.5785], ["Mg", "9b", 0.1646, 0.8354, 0.1581], ["Mg", "9b", 0.1663, 0.8337, 0.5047], ["Mg", "9b", 0.1705, 0.8295, 0.8512], ["Mg", "18c", 0.0331, 0.3664, 0.338], ["In", "3a", 0, 0, 0.7735]], "relaxed_in": "r²SCAN", "starting_structure": "a calculated one from the Alexandria database"}, "ground_state": {"method": "r²SCAN", "program": "dft", "energy_above_hull_meV_per_atom": 9, "magnetic_order": "none"}, "notes_on_the_results": {"notes": ["The plasma frequency is 2.75 eV in the ab plane and 2.95 along c, with a root mean square of 2.82. On their own k-mesh, these sums have 0.29 states per eV and atom at the Fermi level.", "The resistivity times λ is 35.6 × 10⁻¹⁶ Ω m² in the ab plane and 29.8 along c, with a harmonic mean of 33.4."]}, "run_times": {"this_property": ["r²SCAN single point with band energies, 9 runs (19 atoms, 108 k-points): from 12 s (bands at 26 k-points) to 2.5 min (bands at 1,008 k-points) on 16 vCPUs (AMD EPYC), summing to 10 min.", "BoltzTraP2, band interpolation and Boltzmann transport, 5 runs (19 atoms, 6 bands): from 2 s (26 irreducible k-points) to 7 s (1,008 irreducible k-points) on 4 vCPUs (AMD EPYC), summing to 19 s.", "Together these used 2.7 vCPU-hours."]}}